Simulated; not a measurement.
{"formula": "BaSe2O5", "space_group": "P2_1/c", "property": "electric field gradients and quadrupole couplings", "method": {"name": "r²SCAN", "program": "dft", "known_error": "In our tests on 74 crystals, 83 quadrupole couplings of various elements lay typically 10% from the measured ones, and within 25% four times in five, though small ones can be far off."}, "notes": ["The gradients are for atoms at rest. Vzz is the tensor's principal value of largest size. A coupling is the size of eQVzz/h, for the isotope's tabulated quadrupole moment Q (Stone, IAEA, INDC(NDS)-0833, 2021). A site's number counts its element's sites in the structure's order.", "The remaining notes are on the crystal's structure and ground state.", "The gap in r²SCAN is typically 20 to 30% too narrow, by our tests."], "caution": "Some of these results are doubtful; see the notes after them.", "structure": {"cell": {"a": 4.577, "b": 11.756, "c": 9.786, "beta": 92.48}, "sites": [["Ba", "4e", 0.2434, 0.1692, 0.4619], ["Se", "4e", 0.1852, 0.6053, 0.7436], ["Se", "4e", 0.2688, 0.5808, 0.355], ["O", "4e", 0.1169, 0.0358, 0.1578], ["O", "4e", 0.1554, 0.1566, 0.7584], ["O", "4e", 0.2335, 0.6913, 0.4598], ["O", "4e", 0.2404, 0.5585, 0.9043], ["O", "4e", 0.2887, 0.6388, 0.2001]], "relaxed_in": "r²SCAN", "starting_structure": "a calculated one from the Materials Project"}, "values": {"sites": {"Ba": {"Vzz_1e21_V_per_m2": -7.11, "asymmetry": 0.74, "isotope": "137Ba", "quadrupole_coupling_size_MHz": 40.6, "highest_NQR_line_MHz": 22.0}, "Se1": {"Vzz_1e21_V_per_m2": -38.6, "asymmetry": 0.56}, "Se2": {"Vzz_1e21_V_per_m2": -37.8, "asymmetry": 0.5}, "O1": {"Vzz_1e21_V_per_m2": -12.9, "asymmetry": 1.0, "isotope": "17O", "quadrupole_coupling_size_MHz": 7.97, "highest_NQR_line_MHz": 2.11}, "O2": {"Vzz_1e21_V_per_m2": 13.8, "asymmetry": 0.15, "Vzz_axis": "towards a neighbouring Se", "isotope": "17O", "quadrupole_coupling_size_MHz": 8.53, "highest_NQR_line_MHz": 2.55}, "O3": {"Vzz_1e21_V_per_m2": 13.6, "asymmetry": 0.34, "Vzz_axis": "towards a neighbouring Se", "isotope": "17O", "quadrupole_coupling_size_MHz": 8.42, "highest_NQR_line_MHz": 2.47}, "O4": {"Vzz_1e21_V_per_m2": 12.9, "asymmetry": 0.21, "Vzz_axis": "towards a neighbouring Se", "isotope": "17O", "quadrupole_coupling_size_MHz": 7.99, "highest_NQR_line_MHz": 2.38}, "O5": {"Vzz_1e21_V_per_m2": 13.5, "asymmetry": 0.19, "Vzz_axis": "towards a neighbouring Se", "isotope": "17O", "quadrupole_coupling_size_MHz": 8.38, "highest_NQR_line_MHz": 2.5}}}, "ground_state": {"method": "r²SCAN", "program": "dft", "energy_above_hull_meV_per_atom": 0, "magnetic_order": "none"}, "notes_on_the_results": {"notes": ["By Löwdin's projections, O2's p orbital along the axis of Vzz holds 1.39 electrons, and the two across it 1.78 each on average; O3's p orbital along the axis of Vzz holds 1.39 electrons, and the two across it 1.78 each on average; O5's p orbital along the axis of Vzz holds 1.39 electrons, and the two across it 1.78 each on average. These counts move charge from anions to cations, so they compare only between sites with like neighbours, and to about 0.03 electron. In our tests such counts followed large changes of a gradient, but not always those of about 10%.", "Where the asymmetry is near 1, Vzz's sign and axis say little."]}, "run_times": {"this_property": ["r²SCAN single point with electric field gradients (32 atoms, 72 k-points): 14 s on 16 vCPUs (AMD EPYC).", "r²SCAN single point (32 atoms, 72 k-points): 17 s on 16 vCPUs (AMD EPYC).", "Together these used 8.3 vCPU-minutes."]}}